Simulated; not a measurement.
{"formula": "C7H6Cl2N2O", "space_group": "P2_1/c", "property": "Bader charges", "method": {"name": "r²SCAN+rVV10, with Bader's analysis of the density", "program": "our DFT code", "known_error": "In our tests on over 100 crystals, our DFT code's and VASP's mean charges of an element differed by 0.01 e in the median, and by about 0.3 e at most, in perchlorates, where our DFT code's match a calculation with all the electrons."}, "notes": ["Sites are numbered by element in the order of the structure's list, and are given only where an element's atoms differ by 0.05 e or more.", "A Bader charge is not an oxidation state: in a salt it's usually smaller, and in an alloy it also counts how the atoms share the space.", "Our own script averages the atoms' charges, and gives any maximum of the density on a bond between two like atoms of a non-metal or metalloid to those atoms.", "The remaining notes are on the crystal's structure and ground state.", "In a crystal of molecules, the gap in r²SCAN+rVV10 was typically 35 to 45% narrower than by G₀W₀ in our tests."], "values": {"mean_charges_e": {"C": 0.25, "H": 0.27, "O": -1.25, "N": -0.82, "Cl": -0.24}, "charges_of_unlike_sites_e": {"C1": 0.04, "C2": 0.03, "C3": 0.04, "C4": 1.57, "C5": 0.05, "C6": -0.02, "C7": 0.02, "H1": 0.1, "H2": 0.52, "H3": 0.4, "H4": 0.11, "H5": 0.09, "H6": 0.4, "N1": -0.95, "N2": -0.69}, "mean_basin_volumes_Å3": {"C": 9.7, "H": 4.8, "O": 17.3, "N": 13.9, "Cl": 29.6}}, "structure": {"cell": {"a": 7.483, "b": 14.273, "c": 8.926, "beta": 121.81}, "sites": [["C", "4e", 0.003, 0.1511, 0.1159], ["C", "4e", 0.0406, 0.5077, 0.2591], ["C", "4e", 0.0766, 0.0643, 0.1979], ["C", "4e", 0.1295, 0.2091, 0.0645], ["C", "4e", 0.1956, 0.6789, 0.4226], ["C", "4e", 0.24, 0.5367, 0.3044], ["C", "4e", 0.3196, 0.6223, 0.3871], ["H", "4e", 0.0225, 0.5589, 0.805], ["H", "4e", 0.2137, 0.2047, 0.7747], ["H", "4e", 0.2705, 0.1475, 0.5022], ["H", "4e", 0.3324, 0.0089, 0.7739], ["H", "4e", 0.4754, 0.645, 0.4228], ["H", "4e", 0.4897, 0.1812, 0.6774], ["O", "4e", 0.1349, 0.1899, 0.9322], ["N", "4e", 0.2308, 0.2187, 0.6709], ["N", "4e", 0.3449, 0.1538, 0.6355], ["Cl", "4e", 0.2924, 0.7122, 0.0193], ["Cl", "4e", 0.3236, 0.0258, 0.2514]], "relaxed_in": "r²SCAN+rVV10", "starting_structure": "a measured one from the Crystallography Open Database"}, "ground_state": {"method": "r²SCAN+rVV10", "program": "our DFT code", "energy_above_hull_meV_per_atom": 325, "magnetic_order": "none"}, "run_times": {"this_property": ["Our DFT code, r²SCAN+rVV10 single point with Bader charges (72 atoms, 48 k-points): 22 s on 16 vCPUs (AMD EPYC)."]}}